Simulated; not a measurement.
{"formula": "Ce2(SeO3)3", "space_group": "Pnma", "property": "Bader charges", "method": {"name": "r²SCAN+U (U = 1 eV on Ce), with Bader's analysis of the density", "program": "our DFT code", "known_error": "In our tests on over 100 crystals, our DFT code's and VASP's mean charges of an element differed by 0.01 e in the median, and by about 0.3 e at most, in perchlorates, where our DFT code's match a calculation with all the electrons."}, "notes": ["A Bader charge is not an oxidation state: in a salt it's usually smaller, and in an alloy it also counts how the atoms share the space.", "Our own script averages the atoms' charges, and gives any maximum of the density on a bond between two like atoms of a non-metal or metalloid to those atoms.", "The remaining notes are on the crystal's structure and ground state.", "In our tests on UO₂, CeO₂ and CeF₃, the gap in r²SCAN+U was about 1 to 3 eV too narrow (against the measured gaps in Chen and Kaltsoyannis, J. Phys. Chem. C 126, 11426, 2022; Lukens et al., Chemical Science, 2023; and Itoh et al., Journal of Luminescence, 2009).", "r²SCAN+U can choose the wrong magnetic order, or give one to a crystal that really has none."], "caution": "The crystal's structure or ground state is in some doubt; see the notes after the results.", "values": {"mean_charges_e": {"Ce": 2.29, "Se": 2.04, "O": -1.19}, "mean_basin_volumes_Å3": {"Ce": 17.1, "Se": 16.2, "O": 14.2}}, "structure": {"cell": {"a": 8.437, "b": 14.233, "c": 7.038}, "sites": [["Ce", "8d", 0.2013, 0.0637, 0.1827], ["Se", "4c", 0.4598, 0.25, 0.4061], ["Se", "8d", 0.0477, 0.1248, 0.6804], ["O", "4c", 0.1601, 0.25, 0.0709], ["O", "8d", 0.0547, 0.6549, 0.7588], ["O", "8d", 0.0755, 0.0408, 0.8536], ["O", "8d", 0.1147, 0.5731, 0.4124], ["O", "8d", 0.2023, 0.0981, 0.5343]], "relaxed_in": "r²SCAN+U (U = 1 eV on Ce)", "starting_structure": "a calculated one from the Materials Project"}, "ground_state": {"method": "r²SCAN+U", "program": "our DFT code", "energy_above_hull_meV_per_atom": 0, "magnetic_order": "ferromagnetic", "kind_of_order_is_decided_in_this_method": false}, "notes_on_the_results": {"notes": ["The remaining notes are on the crystal's structure and ground state.", "The magnetic order is undecided, since the lowest states are too close to rank with confidence."]}, "run_times": {"this_property": ["Our DFT code, r²SCAN+U single point with Bader charges (56 atoms, 48 k-points, spin-polarised): 6.2 min on 16 vCPUs (Intel Xeon)."]}}